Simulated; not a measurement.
{"formula": "Sc3CrO6", "space_group": "R-3", "property": "relaxed structure and ground state", "method": {"name": "rev-vdW-DF2", "program": "VASP 6.6.1", "in_general": "The crystal is relaxed with density functional theory in VASP, a plane-wave PAW code, using rev-vdW-DF2, a nonlocal van der Waals functional, with spin. DFT starts from a learned potential's guess (PET-MAD or PET-OMat) where that lies near the starting structure, and from the starting structure too where the guess goes far. A few collinear magnetic orders are tried wherever a moment survives, and the relaxation keeps the starting symmetry unless such an order lowers it. All this is at 0 K, for perfectly ordered crystals, without zero-point energy, spin–orbit coupling or a Hubbard U. VASP gives the energies, forces and stresses, and our own optimiser moves the atoms and the cell, with the stress corrected for the finite cutoff.", "caveats": ["This functional's exchange is a GGA's, which makes a magnetic insulator's gap far too narrow, or closes it. In our test rev-vdW-DF2 gave NiCl₂ 1.0 eV, where HSE06 gave 4.2."]}, "notes": ["This functional's exchange is a GGA's, which makes a magnetic insulator's gap far too narrow, or closes it. In our test rev-vdW-DF2 gave NiCl₂ 1.0 eV, where HSE06 gave 4.2."], "values": {"volume_Å3_per_atom": 11.35, "density_g_per_cm3": 4.14, "formation_energy_eV_per_atom": -3.346, "band_gap_eV": 1.84, "least_direct_gap_eV": 1.84, "magnetic_order": "ferromagnetic", "net_spin_moment_μB_per_formula_unit": 3.0, "largest_atomic_spin_moment_μB": 2.38}, "structure": {"cell": {"a": 8.777, "c": 10.21}, "sites": [["Sc", "18f", 0.043, 0.2674, 0.2044], ["Cr", "3a", 0, 0, 0], ["Cr", "3b", 0, 0, 0.5], ["O", "18f", 0.0243, 0.2083, 0.4007], ["O", "18f", 0.0275, 0.1868, 0.8787]], "relaxed_in": "rev-vdW-DF2", "starting_structure": "a calculated one from the Alexandria database", "before_relaxation": {"space_group": "R-3", "cell": {"a": 8.86, "c": 10.345}, "sites": [["Sc", "18f", 0.0423, 0.267, 0.2058], ["Cr", "3a", 0, 0, 0], ["Cr", "3b", 0, 0, 0.5], ["O", "18f", 0.025, 0.2104, 0.4011], ["O", "18f", 0.0273, 0.1868, 0.8772]]}}, "notes_on_the_results": {"notes": ["Relaxed Sc₃CrO₆: space group R-3, 20 atoms in the primitive cell, 11.35 Å³ per atom, 4.14 g/cm³", "Neighbours: Sc has 6 O at 2.06 to 2.18 Å. Cr1 has 6 O at 1.97 Å [CrO₆ octahedron, angles 85 to 95°]. Cr2 has 6 O at 2.01 Å [CrO₆ octahedron, angles 83 to 97°]. O1 has 1 Cr at 2.01 Å and 3 Sc (1 at 2.06, 1 at 2.17 and 1 at 2.18 Å). O2 has 1 Cr at 1.97 Å and 3 Sc (2 at 2.10 and 1 at 2.14 Å). The shortest Sc–Cr distance is 3.02 Å and Sc–Sc 3.23 Å.", "Formation energy: −3.346 eV per atom, from hcp Sc (space group P6_3/mmc), antiferromagnetic bcc Cr (space group Im-3m) and O₂ molecules.", "Magnetism: undecided, since the lowest states are too close to rank with confidence. One has a net moment of 1.5 μB per formula unit, and the results here are for another, which is ferromagnetic, with a net moment of 3.00 μB per formula unit (μ₀M = 0.308 T). The moments within atomic spheres, whose radii are about 0.4 of each atom's shortest bond and so grow with it, are Cr1 2.31, Cr2 2.38 μB.", "No state is clearly lower than this one, of those found from eight collinear starts. On the structure relaxed from parallel spins, rougher runs with fewer k-points give the states these energies in meV per Cr, by the share of pairs that are opposed: half of Cr1–Cr2 at 5.11 Å, half at 5.35 Å and none of Cr2–Cr2 at 6.10 Å, −3.9; none of Cr1–Cr2 at 5.11 Å, 2/3 at 5.35 Å and 2/3 of Cr2–Cr2 at 6.10 Å, −3.7; half of Cr1–Cr2 at 5.11 Å, half at 5.35 Å and all of Cr2–Cr2 at 6.10 Å, −3.6; all of Cr1–Cr2 at 5.11 Å, 1/3 at 5.35 Å and 2/3 of Cr2–Cr2 at 6.10 Å, −3.5; parallel, 0. With each relaxed and with the full k-points, the lowest of them lies 1.3 meV per Cr below this state, which is too little to count. The list leaves out further states, from −0.7 up.", "Band gap (rev-vdW-DF2): 1.84 eV, direct, at the zone-boundary point k = (0.5, 0.5, 0). Both edges belong to the majority spin. Here k is in the reciprocal axes of the conventional cell."]}, "run_times": {"this_calculation": ["The learned potential PET-OMat, first guess at the structure, which DFT may not use (20 atoms): 12 s on 4 vCPUs (AMD EPYC).", "VASP, rev-vdW-DF2 single point, 15 runs: from 49 s (20 atoms, 3×3×3 k-mesh, spin-polarised, light settings) to 34 min (40 atoms, 48 k-points, spin-polarised) on 32 vCPUs, summing to 1.9 h.", "The learned potential PET-OMat, finite-difference Hessian to precondition DFT's relaxation (20 atoms): 10 s on 4 vCPUs (AMD EPYC).", "VASP, rev-vdW-DF2 relaxation (20 atoms, 3×3×3 k-mesh, spin-polarised, 3 steps): 2.6 min on 32 vCPUs (Intel Xeon).", "VASP, rev-vdW-DF2 single point with band energies (20 atoms, 108 k-points, bands at 145 k-points, spin-polarised): 12 min on 32 vCPUs (AMD EPYC).", "Together these used 67 vCPU-hours."]}}